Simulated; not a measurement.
{"formula": "Sc2Ru3Ga3", "space_group": "Pmmm", "property": "optical response and colour of a metal", "method": {"name": "r²SCAN", "program": "dft", "known_error": "In our tests on 21 metals, its reflectance near 633 nm missed the measured one by 4 percentage points in the median, but by 19 to 28 in copper, TiN and AuAl₂, and in an earlier test by 38 in VN."}, "notes": ["The spectrum is that of independent particles, without local fields or spin–orbit coupling. The free electrons' damping isn't calculated, but taken as 0.1 eV. The transitions between bands are smeared by 0.1 eV, and their lifetimes, which would smooth peaks and dips, are left out.", "A reflectance is a flat surface's at normal incidence, and the colour is that of its mirror reflection in daylight. They and ε are means over polarisations. The film is free-standing and has that mean ε, and the sunlight is AM1.5G. The sphere is far smaller than the wavelength, and a value for a range is a mean over photon energy. The dip is the lowest clear local minimum from 390 to 750 nm, and its place is only rough.", "The lowest plasmon is taken as the first energy at which ε₁ rises through zero with an ε₂ under 2, or under 5 if that zero is sharp. The strongest peak of energy loss can lie far higher. Over 8 eV ε₁ often grazes zero, so the plasmon can be many eV wide, and another zero could have counted. Its energy hasn't been tested against measurement."], "values": {"unscreened_plasma_energy_of_free_electrons_eV": 3.76, "least_unscreened_plasma_energy_over_polarisations_eV": 3.44, "polarisation_of_plasmon_and_onset": "along b", "lowest_plasmon_eV": 14.74, "interband_onset_eV": null, "reflectance_percent": {"450 nm": 49, "550 nm": 48, "633 nm": 54, "650 nm": 54}, "permittivity_at_633_nm": {"ε1": 1.3, "ε2": 22}, "dip_in_reflectance": {"wavelength_nm": 510, "reflectance_percent": 45}, "interband_ε2": {"0.5 eV": 87, "0.75 eV": 51, "1 eV": 31, "1.25 eV": 26, "1.5 eV": 22, "2 eV": 21, "3 eV": 16, "5 eV": 11}, "colour_CIELAB": {"L*": 76, "a*": 6, "b*": 1, "C*": 6}, "sunlight_absorbed_by_an_opaque_piece_percent": 43, "daylight_through_a_10_nm_film_percent": 26, "width_of_hyperbolic_range_eV": 0.0, "absorption_of_a_small_sphere_in_water_um2_per_um3": {"400 to 700 nm": 13, "700 to 1350 nm": 5.5}, "mean_interband_ε2_from_800_to_2500_nm": 39}, "structure": {"cell": {"a": 4.267, "b": 4.309, "c": 6.66}, "sites": [["Sc", "2q", 0, 0, 0.2376], ["Ru", "1b", 0.5, 0, 0], ["Ru", "1e", 0, 0.5, 0], ["Ru", "1g", 0, 0.5, 0.5], ["Ga", "1d", 0.5, 0, 0.5], ["Ga", "2t", 0.5, 0.5, 0.227]], "relaxed_in": "r²SCAN", "starting_structure": "a calculated one from the Alexandria database"}, "ground_state": {"method": "r²SCAN", "program": "dft", "energy_above_hull_meV_per_atom": 100, "magnetic_order": "none"}, "notes_on_the_results": {"notes": ["The free electrons' plasma energy is 3.76 eV (3.8 along a, 4.0 along b and 3.4 along c). The plasmon is given for light polarised along b, where the crystal conducts best. That polarisation's ε₁ first rises through zero at 1.48 eV, but with an ε₂ of 21 that is too damped to count as a plasmon. The lowest zero that is sharp, or has little loss, is the plasmon at 14.74 eV.", "For light polarised along b, the ε₂ of the transitions between bands is already over 1 at 0.3 eV, the lowest energy that is looked at, so no onset is given. A clear window, in which it stays under 1 just above the plasmon, is looked for only where the plasmon lies under 5 eV.", "At 633 nm, by axis, ε is −0.41 + 19i along a, 2.9 + 24i along b and 1.3 + 23i along c. Depending on the polarisation, it reflects 53% along a, 54% along b and 55% along c, a contrast of 2 points.", "The absorption of a small sphere of it in water has no strong, clear peak between 0.5 and 5 eV, but rises to 50 μm² per μm³ by 5 eV. The sphere's plasmon needs ε₁ near −3.5 and a small ε₂.", "From 2.85 eV to 3.93 eV, ε₁ is negative for one polarisation and positive for another, and that is the widest of several such stretches. But to count as hyperbolic it has to be larger in size than ε₂ in both, and no such range is 0.05 eV wide. Within that stretch it comes nearest at 3.80 eV, where ε is 1.4 + 21i along a, −2.5 + 14i along b and 4.3 + 23i along c."]}, "run_times": {"this_property": ["r²SCAN single point with independent-particle optics (8 atoms, 480 k-points, 240-point k-mesh for the optics, 118 bands, k·p interpolation between the k-points): 81 s on 4 vCPUs (Intel Xeon)."]}}